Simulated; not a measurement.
{"formula": "CaZn11Si", "space_group": "C2/m", "property": "orbital make-up of the electronic states", "method": {"name": "r²SCAN, with Löwdin's projections of the states", "program": "our DFT code", "known_error": "In our tests on 61 crystals, our DFT code and VASP agreed within 0.05 eV on a centre and 1 point on a share nine times in ten, but another choice of orbitals often changes a share by 10 to 60% of itself, and typically moves a centre by 0.1 eV, or by 0.3 for an early metal's d and 0.7 for a metal's p."}, "notes": ["Our DFT code projects the states on free atoms' orbitals, made orthogonal by Löwdin's method, and our own script averages over energy, so counts and shares are approximate.", "A shell's centre is the mean energy of the middle 80% of its filled states, over all its element's atoms, and its marks are the means around their 10% and 90% points. Its count includes its share of the bonds, so a formally empty shell has one too.", "In our tests against measurement (in arXiv:1505.05245 and arXiv:2007.11150), r²SCAN put the d states of Zn and Cd 1.6 to 3.2 eV too high.", "Energies are from the Fermi level, and states are counted down to −17 eV. A shell may have gaps between its marks, so its centre is a mean and needn't be a level. Weight in a distant band can pull a mark far out, and the centre too.", "Densities of states are of both spins, and are converged to about 5%, except beside narrow peaks and in dips. Those at the Fermi level are averaged over about 0.1 eV, so beside a steep edge they take in its tail.", "The empty d shell of Ca is projected on for the shares, and not for the counts.", "The d shell of Ca is wide enough to take in part of the neighbours' states, so its weight at the Fermi level can be too high."], "caution": "Some of these results are doubtful; see the notes after them.", "values": {"filled_shells": {"Zn 3d": {"electrons_per_atom": 10.0, "centre_eV": -7.94, "lower_mark_eV": -8.6, "upper_mark_eV": -7.4}, "Si 3p": {"electrons_per_atom": 4.0, "centre_eV": -4.33, "lower_mark_eV": -8.5, "upper_mark_eV": -1.2}}, "states_at_the_fermi_level_per_eV_per_atom": 0.21, "mean_states_per_eV_per_atom_in_ranges_from_the_fermi_level": {"−1.5 to 0 eV": 0.28, "−0.3 to 0 eV": 0.23, "0 to 0.3 eV": 0.23, "0 to 1.5 eV": 0.25}, "shares_at_the_fermi_level_percent": {"Ca 3d": 13, "Si 3p": 9, "Zn 3d": 3, "the rest": 75}, "states_at_the_fermi_level_per_eV_per_atom_of_its_element": {"Ca 3d": 0.37, "Zn 3d": 0.006, "Si 3p": 0.25}}, "structure": {"cell": {"a": 5.195, "b": 12.423, "c": 6.713, "beta": 112.51}, "sites": [["Ca", "2a", 0, 0, 0], ["Zn", "2c", 0, 0, 0.5], ["Zn", "4e", 0.25, 0.25, 0], ["Zn", "8j", 0.1113, 0.3895, 0.2203], ["Zn", "8j", 0.1669, 0.1783, 0.3549], ["Si", "2d", 0, 0.5, 0.5]], "relaxed_in": "r²SCAN", "starting_structure": "a calculated one from the Alexandria database"}, "ground_state": {"method": "r²SCAN", "program": "our DFT code", "energy_above_hull_meV_per_atom": 102, "magnetic_order": "none"}, "notes_on_the_results": {"notes": ["Within 1.5 eV of the Fermi level the density of states, per eV and atom and averaged over about 0.1 eV, is highest (0.36) at −0.95 eV. Within 1.5 eV of the Fermi level it is lowest (0.21) at the Fermi level.", "The rest of the states lies in shells that aren't named, such as most elements' outer s, or in no orbital, as between the atoms. At the Fermi level it is so large that the named shells are a poor description. Most metals' empty p shells aren't projected on, so their neighbours' counts and shares take in part of that weight."]}, "run_times": {"this_property": ["Our DFT code, r²SCAN single point with density of states, 2 runs (13 atoms, 384 k-points, 2,475-point k-mesh for the density of states): 61 to 62 s each on 16 vCPUs (AMD EPYC).", "Of these, the runs added for the analysis of the shells (methods run: r²SCAN) used 16 vCPU-minutes.", "Of these, the runs added for the analysis of the Fermi level (methods run: r²SCAN) used 17 vCPU-minutes.", "A calculation may also rest on runs that weren't added for it."]}}